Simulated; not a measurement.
{"formula": "Ba2PtZn3Ge4", "space_group": "P-4m2", "property": "orbital make-up of the electronic states", "method": {"name": "r²SCAN, with Löwdin's projections of the states", "program": "our DFT code", "known_error": "In our tests on 61 crystals, our DFT code and VASP agreed within 0.05 eV on a centre and 1 point on a share nine times in ten, but another choice of orbitals often changes a share by 10 to 60% of itself, and typically moves a centre by 0.1 eV, or by 0.3 for an early metal's d and 0.7 for a metal's p."}, "notes": ["Our DFT code projects the states on free atoms' orbitals, made orthogonal by Löwdin's method, and our own script averages over energy, so counts and shares are approximate.", "A shell's centre is the mean energy of the middle 80% of its filled states, over all its element's atoms, and its marks are the means around their 10% and 90% points. Its count includes its share of the bonds, so a formally empty shell has one too.", "In our tests against measurement (in arXiv:1505.05245 and arXiv:2007.11150), r²SCAN put the d states of Zn and Cd 1.6 to 3.2 eV too high.", "Energies are from the Fermi level, and states are counted down to −12 eV, or −17 for Ba 5p, Zn 3d, Ge 4s and Ge 4p. A shell may have gaps between its marks, so its centre is a mean and needn't be a level. Weight in a distant band can pull a mark far out, and the centre too.", "Densities of states are of both spins, and are converged to about 5%, except beside narrow peaks and in dips. Those at the Fermi level are averaged over about 0.1 eV, so beside a steep edge they take in its tail.", "The rest of the states lies in shells that aren't named, such as most elements' outer s, or in no orbital, as between the atoms. Most metals' empty p shells aren't projected on, so their neighbours' counts and shares take in part of that weight.", "The empty d shell of Ba is projected on for the shares, and not for the counts.", "The d shell of Ba is wide enough to take in part of the neighbours' states, so its weight at the Fermi level can be too high.", "These states are calculated without spin–orbit coupling, which would split Ba 5p and Pt 5d."], "values": {"filled_shells": {"Ba 5p": {"electrons_per_atom": 6.0, "centre_eV": -13.33, "lower_mark_eV": -13.6, "upper_mark_eV": -12.1}, "Pt 5d": {"electrons_per_atom": 9.1, "centre_eV": -3.18, "lower_mark_eV": -4.6, "upper_mark_eV": -1.3}, "Zn 3d": {"electrons_per_atom": 10.0, "centre_eV": -7.49, "lower_mark_eV": -7.8, "upper_mark_eV": -7.2}, "Ge 4s": {"electrons_per_atom": 1.7, "centre_eV": -8.34, "lower_mark_eV": -10.3, "upper_mark_eV": -3.1}, "Ge 4p": {"electrons_per_atom": 3.5, "centre_eV": -2.71, "lower_mark_eV": -6.7, "upper_mark_eV": -0.5}}, "states_at_the_fermi_level_per_eV_per_atom": 0.34, "mean_states_per_eV_per_atom_in_ranges_from_the_fermi_level": {"−1.5 to 0 eV": 0.45, "−0.3 to 0 eV": 0.49, "0 to 0.3 eV": 0.27, "0 to 1.5 eV": 0.25}, "shares_at_the_fermi_level_percent": {"Ge 4p": 49, "Ba 5d": 21, "Pt 5d": 12, "Ge 4s": 5, "Zn 3d": 1, "the rest": 12}, "states_at_the_fermi_level_per_eV_per_atom_of_its_element": {"Ba 5d": 0.36, "Pt 5d": 0.42, "Zn 3d": 0.012, "Ge 4s": 0.042, "Ge 4p": 0.42}}, "structure": {"cell": {"a": 4.507, "c": 10.579}, "sites": [["Ba", "2g", 0, 0.5, 0.2485], ["Pt", "1a", 0, 0, 0], ["Zn", "1b", 0.5, 0.5, 0], ["Zn", "2g", 0, 0.5, 0.6285], ["Ge", "1c", 0.5, 0.5, 0.5], ["Ge", "1d", 0, 0, 0.5], ["Ge", "2g", 0, 0.5, 0.8802]], "relaxed_in": "r²SCAN", "starting_structure": "a calculated one from the Alexandria database"}, "ground_state": {"method": "r²SCAN", "program": "our DFT code", "energy_above_hull_meV_per_atom": 73, "magnetic_order": "none"}, "notes_on_the_results": {"notes": ["Within 1.5 eV of the Fermi level the density of states, per eV and atom and averaged over about 0.1 eV, is highest (0.54) at −0.45 eV. Within 1.5 eV of the Fermi level it is lowest (0.16) at +1.40 eV."]}, "run_times": {"this_property": ["Our DFT code, r²SCAN single point with density of states, 2 runs (10 atoms, 256 k-points, 1,575-point k-mesh for the density of states): 35 to 36 s each on 16 vCPUs.", "Of these, the runs added for the analysis of the shells (methods run: r²SCAN) used 9.3 vCPU-minutes.", "Of these, the runs added for the analysis of the Fermi level (methods run: r²SCAN) used 9.6 vCPU-minutes.", "A calculation may also rest on runs that weren't added for it."]}}